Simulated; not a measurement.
{"formula": "IrPdIn2", "space_group": "Fm-3m", "property": "relaxed structure and formation energy", "method": {"name": "r²SCAN", "program": "our DFT code", "known_error": "On alloys and other crystals with few anions or none in our tests, it missed measured formation enthalpies by 0.05 eV per atom and volumes by 1.5% on average. Its competing phases and elements may have used any of our builds. Put on one zero, their energies agreed within 0.13 meV per atom in nine of ten, but about one magnetic run in fifty ended in another state."}, "notes": ["A learned potential took the relaxation's first steps, and DFT finished it. No distortion of lower symmetry was looked for, except any that an order of spins or orbitals brings, so the crystal may be unstable against one.", "The values with spin–orbit coupling rest on a further run, with no atom moved. All the others leave it out. In our tests on six compounds, our DFT code and VASP differed by 0.01 eV per atom on average in the coupling's effect on the formation energy.", "The hull is built from a list of measured and predicted phases of these elements, in the same method. Most of those were relaxed by a learned potential and then loosely by DFT, which in a few left the potential's cell as it was.", "In our tests the cohesive energies of 22 transition metals missed by 0.4 eV per atom on average, and a compound carries its elements' errors in proportion.", "The states at the Fermi level are averaged over about 0.1 eV.", "The formation energy is relative to fcc Ir, fcc Pd (ferromagnetic in r²SCAN, unlike the real metal; the moments lower that metal by about 10 meV per Pd atom) and tetragonal In.", "Our list of phases has no other structure of this formula, so none was compared."], "structure": {"cell": {"a": 6.496}, "sites": [["Ir", "4a", 0, 0, 0], ["Pd", "4b", 0.5, 0.5, 0.5], ["In", "8c", 0.25, 0.25, 0.25]], "relaxed_in": "r²SCAN", "before_relaxation": {"source": "a calculated one from the Alexandria database", "space_group": "Fm-3m", "cell": {"a": 6.552}, "sites": [["Ir", "4a", 0, 0, 0], ["Pd", "4b", 0.5, 0.5, 0.5], ["In", "8c", 0.25, 0.25, 0.25]]}}, "values": {"formation_energy_eV_per_atom": -0.341, "energy_above_hull_meV_per_atom": 59, "cohesive_energy_eV_per_atom": 4.35, "band_gap_eV": 0.0, "states_at_fermi_level_per_eV_per_atom": 0.47, "unenhanced_sommerfeld_coefficient_mJ_per_K2_per_mol_of_atoms": 1.11, "density_g_per_cm3": 12.8, "volume_Å3_per_atom": 17.13, "magnetic_order": "none", "formation_energy_with_spin_orbit_eV_per_atom": -0.327, "band_gap_with_spin_orbit_eV": 0.0, "states_at_fermi_level_with_spin_orbit_per_eV_per_atom": 0.48, "dimensions_of_bonding": 3, "is_polar": false, "nearest_neighbours_Å": {"Ir–In": 2.81, "Pd–In": 2.81}, "neighbours": {"Ir": "8 In at 2.81 Å and 6 Pd at 3.25 Å", "Pd": "8 In at 2.81 Å and 6 Ir at 3.25 Å", "In": "4 Ir at 2.81 Å, 4 Pd at 2.81 Å and 6 In at 3.25 Å"}, "lowest_mixture_of_other_formulas": [{"formula": "Pd2In3", "space_group": "P-3m1", "share_of_atoms": 0.625, "formation_energy_eV_per_atom": -0.556, "structure_is_from": "the Materials Project"}, {"formula": "IrIn2", "space_group": "Fm-3m", "share_of_atoms": 0.188, "formation_energy_eV_per_atom": -0.282, "structure_is_from": "Alexandria"}, {"formula": "Ir", "share_of_atoms": 0.188}], "energy_above_that_mixture_meV_per_atom": 59}, "notes_on_the_results": {"notes": ["No lower state came from starting with parallel or opposed spins."]}, "run_times": {"relaxation_and_ground_state": ["The learned potential PET-MAD, first guess at the structure, which DFT may not use (4 atoms): 14 s on 4 vCPUs (AMD EPYC).", "Our DFT code, r²SCAN single point, 7 runs: from 5 s (4 atoms, 8×8×8 k-mesh, light settings) to 17 s (8 atoms, 256 k-points, spin-polarised, light settings) on 4 vCPUs (Intel Xeon), summing to 70 s.", "Our DFT code, r²SCAN relaxation, 2 runs (4 atoms, 4 steps): 7 s (8×8×8 k-mesh) and 18 s (15×15×15 k-mesh) on 4 vCPUs (Intel Xeon).", "Our DFT code, r²SCAN single point with band energies (4 atoms, 9×9×9 k-mesh, bands at 108 k-points): 10 s on 4 vCPUs (Intel Xeon).", "Our DFT code, r²SCAN single point with density of states (4 atoms, 2,000 k-points): 13 s on 4 vCPUs (Intel Xeon).", "Our DFT code, r²SCAN+SOC single point with density of states (4 atoms, 2,000 k-points): 12 s on 16 vCPUs (Intel Xeon).", "Together these used 12 vCPU-minutes."]}}